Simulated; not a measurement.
{"formula": "YMoRu", "space_group": "Imma", "property": "plasma frequency and Fermi velocity", "method": {"name": "r²SCAN", "program": "The DFT code and BoltzTraP2 26.3.1", "known_error": "In our tests on 28 metals, its plasma frequencies missed the measured ones by 13% in the median and were mostly too high, most of all in the magnets Fe and FeSn, at 1.7 and 2.6 times the measured."}, "notes": ["BoltzTraP2 interpolated the bands from 749 irreducible k-points. The sums over the Fermi surface are at 300 K, without spin–orbit coupling. The plasma frequency is Drude's, unscreened. All electrons are taken to have one mean free path λ, which isn't calculated. Correlations that make electrons heavier are left out."], "values": {"plasma_frequency_eV": 4.77, "rms_fermi_velocity_1e5_m_per_s": 4.27, "resistivity_times_mean_free_path_1e-16_ohm_m2": 10.0, "lowest_plasma_frequency_eV": 4.21, "highest_plasma_frequency_eV": 5.26, "resistivity_times_mean_free_path_along_best_axis_1e-16_ohm_m2": 8.13, "resistivity_times_mean_free_path_along_worst_axis_1e-16_ohm_m2": 12.4}, "structure": {"cell": {"a": 5.204, "b": 5.785, "c": 7.433}, "sites": [["Y", "4e", 0, 0.25, 0.6272], ["Mo", "4c", 0.25, 0.25, 0.25], ["Ru", "4a", 0, 0, 0]], "relaxed_in": "r²SCAN", "starting_structure": "a calculated one from the Alexandria database"}, "ground_state": {"method": "r²SCAN", "program": "dft", "energy_above_hull_meV_per_atom": 78, "magnetic_order": "none"}, "notes_on_the_results": {"notes": ["The plasma frequency is 5.26 eV along a, 4.79 along c and 4.21 along b, with a root mean square of 4.77. On their own k-mesh, these sums have 0.89 states per eV and atom at the Fermi level.", "The resistivity times λ is 8.13 × 10⁻¹⁶ Ω m² along a, 10.4 along c and 12.4 along b, with a harmonic mean of 10.0."]}, "run_times": {"this_property": ["r²SCAN single point with band energies, 2 runs (6 atoms, 400 k-points): 13 s (bands at 115 k-points) and 18 s (bands at 268 k-points) on 4 vCPUs (AMD EPYC).", "r²SCAN single point with band energies, 3 runs (6 atoms, 400 k-points): from 9 s (bands at 320 k-points) to 11 s (bands at 749 k-points) on 16 vCPUs (AMD EPYC), summing to 30 s.", "BoltzTraP2, band interpolation and Boltzmann transport, 3 runs (6 atoms, 9 bands): from 9 s (115 irreducible k-points) to 15 s (749 irreducible k-points) on 4 vCPUs (AMD EPYC), summing to 35 s.", "Together these used 12 vCPU-minutes."]}}